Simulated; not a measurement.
{"formula": "BaLa2In2O7", "space_group": "P4_2/mnm", "property": "orbital make-up of the electronic states", "method": {"name": "r²SCAN, with Löwdin's projections of the states", "program": "our DFT code", "known_error": "In our tests on 61 crystals, our DFT code and VASP agreed within 0.05 eV on a centre and 1 point on a share nine times in ten, but another choice of orbitals often changes a share by 10 to 60% of itself, and typically moves a centre by 0.1 eV, or by 0.3 for an early metal's d and 0.7 for a metal's p."}, "notes": ["Our DFT code projects the states on free atoms' orbitals, made orthogonal by Löwdin's method, and our own script averages over energy, so counts and shares are approximate.", "A shell's centre is the mean energy of the middle 80% of its filled states, over all its element's atoms, and its marks are the means around their 10% and 90% points. Its count includes its share of the bonds, so a formally empty shell has one too.", "What a shell has below the lowest energy that is counted, as in the 2s bands of N, O and F, is left out, so its count can be short.", "Energies are from the valence-band top, and states are counted down to −12 eV, or −17 for Ba 5p and In 5s. A shell may have gaps between its marks, so its centre is a mean and needn't be a level. Weight in a distant band can pull a mark far out, and the centre too.", "The shares of the highest filled and the lowest empty state are means over any states that are degenerate with them. Those within 0.3 eV can differ, since a flatter band nearby can outweigh that state.", "The empty d shell of Ba is projected on for the shares, and not for the counts.", "The d shells of Ba and La are wide enough to take in part of the neighbours' states, so their weight in the filled states can be too high.", "The f shell of La is empty in the free atom, so its count is mixed in from other states, and its weight in the filled states depends much on the projection.", "These states are calculated without spin–orbit coupling, which would split Ba 5p and In 5p.", "The remaining notes are on the crystal's structure and ground state.", "The gap in r²SCAN is typically 20 to 30% too narrow, by our tests."], "caution": "Some of these results are doubtful; see the notes after them.", "structure": {"cell": {"a": 5.942, "c": 20.798}, "sites": [["Ba", "4f", 0.2421, 0.2421, 0], ["La", "8j", 0.2257, 0.2257, 0.1846], ["In", "8j", 0.2424, 0.2424, 0.3989], ["O", "4e", 0, 0, 0.0914], ["O", "4e", 0, 0, 0.3679], ["O", "4g", 0.2969, 0.7031, 0], ["O", "8h", 0, 0.5, 0.1131], ["O", "8j", 0.3136, 0.3136, 0.29]], "relaxed_in": "r²SCAN", "starting_structure": "a measured one from the Crystallography Open Database"}, "values": {"filled_shells": {"Ba 5p": {"electrons_per_atom": 5.9, "centre_eV": -10.97, "lower_mark_eV": -11.2, "upper_mark_eV": -10.4}, "La 5d": {"electrons_per_atom": 1.2, "centre_eV": -2.11, "lower_mark_eV": -3.9, "upper_mark_eV": -1.1}, "La 4f": {"electrons_per_atom": 0.2, "centre_eV": -1.41, "lower_mark_eV": -3.0, "upper_mark_eV": -0.5}, "In 5s": {"electrons_per_atom": 0.5, "centre_eV": -4.91, "lower_mark_eV": -6.5, "upper_mark_eV": -2.7}, "In 5p": {"electrons_per_atom": 0.7, "centre_eV": -2.89, "lower_mark_eV": -5.4, "upper_mark_eV": -1.4}, "O 2p": {"electrons_per_atom": 4.9, "centre_eV": -1.59, "lower_mark_eV": -3.6, "upper_mark_eV": -0.5}}, "shares_within_0.3_eV_of_the_valence_band_top_percent": {"O 2p": 91, "La 5d": 1, "the rest": 7}, "shares_within_0.3_eV_of_the_conduction_band_bottom_percent": {"In 5s": 36, "O 2p": 12, "La 4f": 2, "La 5d": 1, "In 5p": 1, "the rest": 47}, "shares_of_the_highest_filled_state_percent": {"O 2p": 93, "the rest": 7}, "shares_of_the_lowest_empty_state_percent": {"In 5s": 33, "O 2p": 10, "La 4f": 2, "the rest": 55}}, "ground_state": {"method": "r²SCAN", "program": "our DFT code", "energy_above_hull_meV_per_atom": 0, "magnetic_order": "none"}, "notes_on_the_results": {"notes": ["The highest energy at which Ba 5p holds most of the states is −10.69 eV, and the next band begins 4.30 eV above that.", "The rest of the states lies in shells that aren't named, such as most elements' outer s, or in no orbital, as between the atoms. At the conduction-band bottom it is so large that the named shells are a poor description. Most metals' empty p shells aren't projected on, so their neighbours' counts and shares take in part of that weight."]}, "run_times": {"this_property": ["Our DFT code, r²SCAN single point with density of states, 2 runs (48 atoms, 75 k-points, 300-point k-mesh for the density of states): 1.8 to 3.9 min each on 16 vCPUs (AMD EPYC).", "Of these, the runs added for the analysis of the shells (methods run: r²SCAN) used 63 vCPU-minutes.", "Of these, the runs added for the analysis of the band edges (methods run: r²SCAN) used 28 vCPU-minutes.", "A calculation may also rest on runs that weren't added for it."]}}